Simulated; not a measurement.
{"formula": "V6Rh12Zn", "space_group": "R-3", "property": "electric field gradients and quadrupole couplings", "method": {"name": "r²SCAN", "program": "dft", "known_error": "In our tests on 74 crystals, 83 quadrupole couplings of various elements lay typically 10% from the measured ones, and within 25% four times in five, though small ones can be far off."}, "notes": ["The gradients are for atoms at rest. Vzz is the tensor's principal value of largest size. A coupling is the size of eQVzz/h, for the isotope's tabulated quadrupole moment Q (Stone, IAEA, INDC(NDS)-0833, 2021). A site's number counts its element's sites in the structure's order."], "caution": "Some of these results are doubtful; see the notes after them.", "structure": {"cell": {"a": 11.68, "c": 6.549}, "sites": [["V", "18f", 0.0239, 0.2672, 0.3449], ["Rh", "18f", 0.0083, 0.1416, 0.6608], ["Rh", "18f", 0.0635, 0.5626, 0.6688], ["Zn", "3a", 0, 0, 0]], "relaxed_in": "r²SCAN", "starting_structure": "a calculated one from the Alexandria database"}, "values": {"sites": {"V": {"Vzz_1e21_V_per_m2": 1.0, "asymmetry": 0.67, "Vzz_axis": "towards a neighbouring V", "isotope": "51V", "quadrupole_coupling_size_MHz": 1.26, "highest_NQR_line_MHz": 0.256}, "Rh1": {"Vzz_1e21_V_per_m2": -4.41, "asymmetry": 0.44}, "Rh2": {"Vzz_1e21_V_per_m2": 2.38, "asymmetry": 0.68}, "Zn": {"Vzz_1e21_V_per_m2": 0.86, "asymmetry": 0.0, "isotope": "67Zn", "quadrupole_coupling_size_MHz": 2.55, "highest_NQR_line_MHz": 0.765}}}, "ground_state": {"method": "r²SCAN", "program": "dft", "energy_above_hull_meV_per_atom": 86, "magnetic_order": "none", "kind_of_order_is_decided_in_this_method": false}, "notes_on_the_results": {"notes": ["By Löwdin's projections, V's d orbitals hold 3.81 electrons, and dxy + dx²−y² − (dxz + dyz)/2 − dz² is +0.04, with z along the axis of Vzz. These counts move charge from anions to cations, so they compare only between sites with like neighbours, and to about 0.03 electron. A positive imbalance makes Vzz more positive, but uneven p orbitals, which aren't counted, often outweigh it.", "At Rh1, Rh2 and Zn, a coarser mesh of k-points may change the gradient by up to a quarter, or by 0.04 × 10²¹ V/m² where it is small.", "The remaining notes are on the crystal's structure and ground state.", "The magnetic order is undecided, since the lowest states are too close to rank with confidence."]}, "run_times": {"this_property": ["r²SCAN single point with electric field gradients, 2 runs (19 atoms): 22 s (864 k-points) and 22 s (392 k-points) on 16 vCPUs.", "r²SCAN single point (19 atoms, 392 k-points): 34 s on 16 vCPUs (Intel Xeon).", "Together these used 21 vCPU-minutes."]}}